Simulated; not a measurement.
{"formula": "BaPr2Sc2O7", "space_group": "P4_2/mnm", "property": "point defect", "of": {"defect": "Zr on Pr's site"}, "method": {"name": "HSE06 supercell at one k-point, with the atoms held where r²SCAN left them after a search in PBEsol, and corrected for its size", "program": "VASP 6.6.1, with our DFT code for the band gap and the permittivities, and pydefect 0.10.1 for the correction"}, "notes": ["Charges from +1 to −1 were calculated, in a supercell of 192 atoms whose images lie 11.6 Å apart. There, at one mean-value k-point, away from Γ, VASP relaxed eleven defect structures with PBEsol, and then, with r²SCAN, the best at each charge that the defect held. A relaxation stops, often at its first step in the second functional, once it is predicted to gain under 4 meV more in the first or 8 meV in the second, and that gain is counted. One that runs out of steps may have up to 50 meV left. The size correction (after Kumagai and Oba) uses a static permittivity of 21.", "VASP then ran HSE06 on four of the defect's structures and on the perfect cell, with the atoms held. Those are the states that were stable in r²SCAN or might become so, with any other spin that lay lowest in PBEsol but that neither of the two could hold, and the hybrid hasn't tested any other charge. The valence-band top is the perfect cell's highest level, moved by r²SCAN's step from its k-point to the true top, and the gap of 5.2 eV is HSE06's by our DFT code. The 4f electrons of Pr are held in the core, so any band edge, level or trapping that they would bring is left out.", "Where Zr has a partly filled d or f shell, its levels are less sure, since its structures and spins come from semilocal functionals, and a hybrid too can misplace such a shell.", "Each charge's spin was chosen at a k-point that splits degenerate levels, and in PBEsol unless another came close there, so a higher one may be the true one. Only the nearest neighbours are listed, so longer bonds may be left out.", "The remaining notes are on the crystal's structure and ground state.", "Pr is calculated as trivalent, with its 4f electrons held in the core, so their moment and levels are left out. Its PAW file is pslibrary's, regenerated with an added f projector that was set by agreement with VASP.", "Pr's filled 4f level can really lie above the anions' bands, and narrow the gap greatly.", "The gap in r²SCAN is usually too narrow, unless a real 4f level lies inside it."], "caution": "Some of these results are doubtful; see the notes after them.", "values": {"host_band_gap_eV": 5.18, "stable_charges": null, "transition_levels": [{"charges": "+1/-1", "above_valence_band_eV": null, "below_conduction_band_eV": null}]}, "structure": {"cell": {"a": 5.812, "c": 20.51}, "sites": [["Ba", "4f", 0.2408, 0.2408, 0], ["Pr", "8j", 0.2278, 0.2278, 0.1836], ["Sc", "8j", 0.2436, 0.2436, 0.3996], ["O", "4e", 0, 0, 0.0939], ["O", "4e", 0, 0, 0.3736], ["O", "4g", 0.283, 0.717, 0], ["O", "8h", 0, 0.5, 0.1116], ["O", "8j", 0.3087, 0.3087, 0.2918]], "relaxed_in": "r²SCAN", "starting_structure": "a calculated one from the Materials Project"}, "ground_state": {"method": "r²SCAN", "program": "our DFT code", "energy_above_hull_meV_per_atom": 0, "magnetic_order_without_4f_moments": "none"}, "notes_on_the_results": {"notes": ["As the Fermi level rises through the gap, the defect's charge seems to go from +1 to −1. (+1/−1) isn't settled: at a charge of 0, the study in r²SCAN, with self-interaction taken out, traps its electron, and the hybrid binds it less than that study does, and by under 0.6 eV if at all, on a structure from that study. Whatever that state's energy, the charges +1 and −1 cross 4.87 eV above the valence-band top and 0.30 eV below the conduction-band bottom, so the donor level is at least that deep. The charge of −1 may not be stable at all, since the state at a charge of 0 may lie lower.", "Counting from the valence-band top, the study from r²SCAN's energies, in the same gap, has (+1/0) at 4.78 eV; (0/−1) unsettled at 5.00 eV. That study's energy at a charge of 0 isn't plain r²SCAN's, whose self-interaction tends to spread a carrier. The trapped electron's energy is taken from its orbital, as calculated in the same structure without that carrier.", "At a charge of +1, it has 7 O at 2.00 to 2.43 Å, where Pr had 7 O at 2.32 to 2.62 Å. At a charge of −1, it has 5 O at 2.03 to 2.58 Å, where Pr had 7 O at 2.32 to 2.62 Å (of which 2 O are now 3.33 to 3.37 Å away), and lies 0.5 Å off the site.", "With self-interaction taken out, the study in r²SCAN traps an electron 0.40 eV from the conduction-band bottom, at a charge of 0. Methods can differ by half an eV or more on such a carrier, even on one structure.", "These further numbers aren't settled. A state at a charge of 0 isn't counted, since a carrier is bound less than in r²SCAN with its self-interaction taken out. If it is counted, then by HSE06's own states, at +1, 0 and −1, the metastable (+1/0) lies 0.10 eV below the conduction-band bottom.", "HSE06 often makes so wide a gap too narrow, by a few tenths of an eV or, in the widest, by over 2 eV, so levels may lie further from one edge or both than is given, and one just inside the true gap may be missed."], "on_the_method": {"known_error": "Twenty donors' levels were 0.13 eV from measured ones on average, but the eight deeper than 0.1 eV were 0.3 off and the worst 1.2."}}, "run_times": {"this_property": ["Our DFT code, r²SCAN single point (48 atoms, 16 k-points): 26 s on 4 vCPUs (AMD EPYC).", "Our DFT code, HSE06 single point with band energies (48 atoms, 16 k-points, bands at 1 k-point): 3.0 min on 32 vCPUs (Intel Xeon).", "Our DFT code, r²SCAN single point with band energies (48 atoms, 36 k-points, bands at 4 k-points): 16 s on 16 vCPUs (AMD EPYC).", "Our DFT code, r²SCAN DFPT Γ-point phonons, permittivity and Born charges with their ground state (48 atoms, 16 k-points, 16-point k-mesh for the field's response in a reduced basis): 40 min on 16 vCPUs (AMD EPYC).", "pydefect, finite-size charge corrections, 20 runs: 3 to 10 s each on 4 vCPUs, summing to 81 s.", "Its runs, timed or not, include those on the perfect crystal, and the semilocal search for the defect's structures."]}}